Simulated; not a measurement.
{"formula": "Cs2US2F2", "space_group": "C2/m", "property": "refractive index and optical absorption", "method": {"name": "r²SCAN+rVV10 by independent particles, moved to HSE06's gap, without excitons, local fields, phonons or spin–orbit coupling", "program": "dft", "known_error": "We have no test on magnets, and in our tests on 54 other crystals with direct gaps over 1.2 eV, it missed the refractive index measured below the gap by 3% on average."}, "notes": ["Spin–orbit coupling, which is left out, splits a partly filled f shell, and may change the gap and this spectrum markedly.", "The onsets share the error of HSE06's gap. We have no test on such magnets, and in our tests on four magnetic dioxides of actinides HSE06 missed the measured gap by 0.3 eV on average.", "The remaining notes are on the crystal's structure and ground state.", "A partly filled 5f shell has several states in r²SCAN, and a calculation can end in one that is up to 0.1 eV per atom above the lowest, with another gap and another ranking of the magnetic orders.", "The ground state's moments on uranium are the spins alone, without the orbital moments that spin–orbit coupling brings. The real moments on uranium, and their order, may be quite different, or they may vanish.", "r²SCAN puts the filled 5f levels of uranium too high and the empty ones too low, so the real gap may be much wider than r²SCAN's.", "With spin–orbit coupling a gap in r²SCAN+rVV10 is usually too narrow, so it needn't be nearer the real one than the gap without.", "r²SCAN+rVV10 can choose the wrong magnetic order, or give one to a crystal that really has none."], "caution": "Some of these results are doubtful; see the notes after them.", "values": {"refractive_index_at_long_wavelengths": 1.87, "electronic_permittivity": 3.49, "refractive_index_at_589_nm": 1.92, "refractive_index_at_589_nm_by_polarisation": {"at 13° from a": 1.76, "at 16° from c": 1.91, "along b": 2.08}, "birefringence_at_long_wavelengths": 0.269, "birefringence_at_589_nm": 0.326, "abbe_number": 21, "onset_of_direct_absorption_at_1_per_μm_eV": 3.18, "onset_above_band_gap_eV": 0.08, "onset_of_direct_absorption_at_10_per_μm_eV": 3.73, "direct_absorption_at_589_nm_per_μm": 0, "efficiency_of_an_ideal_solar_cell_0.5_μm_thick_by_direct_absorption_percent": 2.3}, "structure": {"cell": {"a": 13.763, "b": 4.08, "c": 7.931, "beta": 119.02}, "sites": [["Cs", "4i", 0.1699, 0, 0.6832], ["U", "2a", 0, 0, 0], ["S", "4i", 0.4559, 0, 0.7432], ["F", "4i", 0.1723, 0, 0.0649]], "relaxed_in": "r²SCAN+rVV10", "starting_structure": "a guess, made by putting other elements into another crystal's structure, and relaxing or resizing it with learned potentials"}, "ground_state": {"method": "r²SCAN+rVV10", "program": "dft", "energy_above_hull_meV_per_atom": 0, "magnetic_order": "antiferromagnetic", "kind_of_order_is_decided_in_this_method": false}, "notes_on_the_results": {"notes": ["Every transition is moved up by 1.93 eV, which makes the least direct gap 3.13 eV, as in HSE06. The band gap in HSE06 is 3.10 eV, and without phonons nothing is absorbed between the two.", "The transition across r²SCAN+rVV10's least direct gap is forbidden or nearly so: its Kane energy 2|p|²/m is under 0.01 eV. No transition at that point up to 3.0 eV higher has a mean Kane energy of 1 eV.", "Some polarisation reaches 1 per μm at 3.17 eV, and at 4.99 eV all of them do, a spread of 1.82 eV. The first polarisation lies at 8° from b and the last at 13° from a, 78° apart. In between, the strongest absorption falls back to 0.10 per μm, at 4.72 eV.", "Up to 10 eV, the mean ε₂, smoothed by 0.1 eV, has peaks of 1.1 at 3.9 eV, 3.0 at 6.0 eV and 4.2 at 8.7 eV.", "Sunlight (AM1.5G) offers 1.3 mA/cm² above the band gap of 3.10 eV, of which a film 500 nm thick on a mirror, with no reflection at its front, absorbs 0.9. With only the radiative loss of a perfect absorber with that gap, a film's efficiency would be 2.3%. That is as uncertain as the absorption near the edge.", "The shift exceeds the gap that it corrects, so the strength of the absorption near the edge is uncertain. Where that absorption is strong, the index is uncertain too, even at long wavelengths. In a magnet one shift for all transitions is crude, and those within an ion's own shell, which colour many such crystals, are missing. Its magnetic order, with its orbitals, has less symmetry than the given structure, and so adds to any difference between polarisations. Domains, or warmth, would average that part out. With uranium, spin–orbit coupling could lower the edge by anything from almost nothing to about 1.2 eV, and no value from this spectrum is corrected for that. If p, d or f levels of uranium form a band edge, spin–orbit coupling mixes them, which can brighten a weak or forbidden transition, though not one that parity forbids, and can shrink the spread between polarisations. r²SCAN+rVV10 misplaces the f levels of uranium, so the transitions from or to them are unreliable.", "The remaining notes are on the crystal's structure and ground state.", "In its magnetic order, a distortion strains the crystal by up to 0.3%, which is averaged out in the structure that is given."]}, "run_times": {"this_property": ["HSE06 single point with band energies, with its SCF unconverged, 2 runs (28 atoms, 12 k-points, bands at 7 k-points, spin-polarised): 85 s to 3.0 min each on 32 vCPUs (AMD EPYC).", "PBEsol+U single point, 2 runs (28 atoms, 4 k-points, spin-polarised): 32 s to 7.5 min each on 4 vCPUs (AMD EPYC).", "PBEsol+U search for the lowest filling of the orbitals (28 atoms, 4 k-points, spin-polarised, light settings): 7.4 min on 4 vCPUs (AMD EPYC).", "HSE06 single point with band energies (28 atoms, 12 k-points, bands at 7 k-points, spin-polarised): 26 min on 32 vCPUs (AMD EPYC).", "r²SCAN+rVV10 single point with independent-particle optics, with its SCF unconverged, 4 runs (28 atoms, 72 k-points, spin-polarised): from 8.1 min to 16 min (both of those: 186 empty bands) on 16 vCPUs (AMD EPYC), summing to 47 min.", "r²SCAN+rVV10 single point with independent-particle optics, 2 runs (28 atoms, 72 k-points, spin-polarised): 19 min (1 k-point for the optics, 91 empty bands) and 38 min (186 empty bands, k·p interpolation between the k-points) on 32 vCPUs.", "Together these used 60 vCPU-hours."]}}